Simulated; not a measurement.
{"formula": "Mo2Se3S", "space_group": "P-6m2", "property": "point defect", "of": {"defect": "Se vacancy", "site": ["Se", "2g", 0, 0, 0.3102]}, "method": {"name": "HSE06 supercell at one k-point, with the atoms held where r²SCAN+rVV10 left them after a search in PBEsol, and corrected for its size", "program": "VASP 6.6.1, with our DFT code for the band gap and the permittivities, and pydefect 0.10.1 for the correction", "known_error": "Seven anion vacancies' levels were 0.5 eV from measured ones on average."}, "notes": ["VASP then ran HSE06 on one of the defect's structures and on the perfect cell, with the atoms held. Those are the states that were stable in r²SCAN or might become so, and the hybrid hasn't tested any other charge. The valence-band top is the perfect cell's highest level, moved by r²SCAN's step from its k-point to the true top, and the gap of 0.7 eV is HSE06's by our DFT code."], "caution": "Some of these results are doubtful; see the notes after them.", "values": {"host_band_gap_eV": 0.73, "stable_charges": [0], "further_charges_may_be_stable": true, "transition_levels": []}, "structure": {"cell": {"a": 3.27, "c": 25.868}, "sites": [["Mo", "1a", 0, 0, 0], ["Mo", "1b", 0, 0, 0.5], ["Mo", "2h", "1/3", "2/3", 0.2456], ["Se", "2g", 0, 0, 0.1811], ["Se", "2g", 0, 0, 0.3102], ["Se", "2h", "1/3", "2/3", 0.4355], ["S", "2h", "1/3", "2/3", 0.059]], "relaxed_in": "r²SCAN+rVV10", "starting_structure": "a calculated one from the Alexandria database"}, "ground_state": {"method": "r²SCAN+rVV10", "program": "our DFT code", "energy_above_hull_meV_per_atom": 9, "magnetic_order": "none"}, "notes_on_the_results": {"notes": ["Charges from +2 to 0 were calculated, in a supercell of 108 atoms whose images lie 9.8 Å apart. There, at one mean-value k-point, away from Γ, VASP relaxed seven defect structures with PBEsol, and then, with r²SCAN+rVV10, the best at each charge that the defect held. A relaxation stops, often at its first step in the second functional, once it is predicted to gain under 4 meV more in the first or 8 meV in the second, and that gain is counted. One that runs out of steps may have up to 50 meV left. The size correction (after Kumagai and Oba) uses a static permittivity taken as 6.6 to 16.1 by axis. In our DFT code's perturbation theory with r²SCAN a polar vibration is too near zero in frequency to fix the permittivity, and that vibration is taken as real and very soft. Of three sites it is on the one that is lowest at a charge of +2, by 0.01 and 0.02 eV in PBEsol. Its other charges were started only there, and on another site its levels may differ.", "The defect is neutral at every Fermi level, with no level found in the gap. No positive state was found to be stable in the gap. No negative state was found to be stable in the gap.", "Counting from the valence-band top, the study from r²SCAN+rVV10's energies, in the same gap, has no level in the gap.", "At a charge of 0, its 3 nearest Mo (at first 2.52 Å away) move about 0.05 Å inwards.", "No run was made at a negative charge, since the search stops where PBEsol shows no level of the defect's own for more electrons, so such a state isn't ruled out.", "The remaining notes are on the crystal's structure and ground state.", "The crystal's relaxation began in space group P3m1 with 12 atoms in the primitive cell, and ended within 0.03 Å of the higher symmetry of space group P-6m2.", "In r²SCAN+rVV10, a gap as narrow as this crystal's is often half the real one, or less."]}, "run_times": {"this_property": ["Our DFT code, r²SCAN single point, 2 runs (12 atoms): 7 s (49 k-points) and 17 s (288 k-points) on 4 vCPUs (AMD EPYC).", "Our DFT code, r²SCAN single point with band energies (12 atoms, 200 k-points, bands at 79 k-points): 16 s on 16 vCPUs (AMD EPYC).", "Our DFT code, r²SCAN single point with band energies, 2 runs (12 atoms): 17 s (162 k-points, bands at 4 k-points) and 21 s (200 k-points, bands at 27 k-points) on 4 vCPUs (AMD EPYC).", "Our DFT code, HSE06 single point with band energies (12 atoms, 128 k-points, bands at 1 k-point): 90 s on 16 vCPUs (AMD EPYC).", "Our DFT code, HSE06 single point (12 atoms, 128 k-points): 58 s on 16 vCPUs (AMD EPYC).", "Our DFT code, r²SCAN DFPT Γ-point phonons, permittivity and Born charges with their ground state (12 atoms, 288 k-points, further k-points of its own for the field's response): 91 s on 16 vCPUs (AMD EPYC).", "pydefect, finite-size charge corrections, 5 runs: 2 to 4 s each on 4 vCPUs, summing to 16 s.", "Its runs, timed or not, include those on the perfect crystal, and the semilocal search for the defect's structures."]}}